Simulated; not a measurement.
{"formula": "MgTi5O10", "space_group": "P2_1/m", "property": "Bader charges", "method": {"name": "r²SCAN+U (U = 1.4 eV on Ti), with Bader's analysis of the density", "program": "our DFT code", "known_error": "In our tests on over 100 crystals, our DFT code's and VASP's mean charges of an element differed by 0.01 e in the median, and by about 0.3 e at most, in perchlorates, where our DFT code's match a calculation with all the electrons."}, "notes": ["Sites are numbered by element in the order of the structure's list, and are given only where an element's atoms differ by 0.05 e or more.", "A Bader charge is not an oxidation state: in a salt it's usually smaller, and in an alloy it also counts how the atoms share the space.", "Our own script averages the atoms' charges, and gives any maximum of the density on a bond between two like atoms of a non-metal or metalloid to those atoms.", "Electrons between the atoms, as in an electride, count as an atom's unless the density has a maximum there.", "The remaining notes are on the crystal's structure and ground state.", "r²SCAN+U can choose the wrong magnetic order, or give one to a crystal that really has none.", "A U can give moments to a compound with one d electron that really has none, as it does the metal SrVO₃, and VO₂, whose ions really pair."], "caution": "The crystal's structure or ground state is in some doubt; see the notes after the results.", "structure": {"cell": {"a": 5.242, "b": 10.011, "c": 7.492, "beta": 109.63}, "sites": [["Mg", "2e", 0.0403, 0.25, 0.1528], ["Ti", "2e", 0.5433, 0.25, 0.6528], ["Ti", "4f", 0.047, 0.0627, 0.8201], ["Ti", "4f", 0.4533, 0.565, 0.6844], ["O", "2e", 0.4169, 0.25, 0.3641], ["O", "2e", 0.9125, 0.25, 0.8595], ["O", "4f", 0.181, 0.6116, 0.7726], ["O", "4f", 0.2185, 0.0651, 0.0942], ["O", "4f", 0.2851, 0.5681, 0.4053], ["O", "4f", 0.3194, 0.1165, 0.7268]], "relaxed_in": "r²SCAN+U (U = 1.4 eV on Ti)", "starting_structure": "a calculated one from the Materials Project"}, "values": {"mean_charges_e": {"Mg": 1.77, "Ti": 2.26, "O": -1.31}, "charges_of_unlike_sites_e": {"Ti1": 2.09, "Ti2": 2.31, "Ti3": 2.3, "O1": -1.39, "O2": -1.39, "O3": -1.26, "O4": -1.33, "O5": -1.32, "O6": -1.24}, "mean_basin_volumes_Å3": {"Mg": 4.7, "Ti": 7.5, "O": 14.3}}, "ground_state": {"method": "r²SCAN+U", "program": "our DFT code", "energy_above_hull_meV_per_atom": 0, "magnetic_order": "antiferromagnetic"}, "notes_on_the_results": {"notes": ["The remaining notes are on the crystal's structure and ground state.", "The crystal comes out as a metal with its U, which suits insulators: a U favours moments, and an order of charges or orbitals that would open a gap can be missed."]}, "run_times": {"this_property": ["Our DFT code, r²SCAN+U single point with Bader charges (64 atoms, 144 k-points, spin-polarised): 2.8 min on 32 vCPUs (AMD EPYC)."]}}